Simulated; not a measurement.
{"formula": "Ba2PtGe3", "space_group": "Fmmm", "property": "optical response and colour of a metal", "method": {"name": "r²SCAN", "program": "dft", "known_error": "In our tests on 21 metals, its reflectance near 633 nm missed the measured one by 4 percentage points in the median, but by 19 to 28 in copper, TiN and AuAl₂, and in an earlier test by 38 in VN."}, "notes": ["The spectrum is that of independent particles, without local fields or spin–orbit coupling. The free electrons' damping isn't calculated, but taken as 0.1 eV. The transitions between bands are smeared by 0.1 eV, and their lifetimes, which would smooth peaks and dips, are left out.", "A reflectance is a flat surface's at normal incidence, and the colour is that of its mirror reflection in daylight. They and ε are means over polarisations. The film is free-standing and has that mean ε, and the sunlight is AM1.5G. The sphere is far smaller than the wavelength, and a value for a range is a mean over photon energy. The dip is the lowest clear local minimum from 390 to 750 nm, and its place is only rough.", "The lowest plasmon is taken as the first energy at which ε₁ rises through zero with an ε₂ under 2, or under 5 if that zero is sharp. The strongest peak of energy loss can lie far higher. Over 8 eV ε₁ often grazes zero, so the plasmon can be many eV wide, and another zero could have counted. Its energy hasn't been tested against measurement."], "structure": {"cell": {"a": 8.689, "b": 9.975, "c": 15.049}, "sites": [["Ba", "8f", 0.25, 0.25, 0.25], ["Ba", "8h", 0, 0.2473, 0], ["Pt", "8i", 0, 0, 0.1672], ["Ge", "8i", 0, 0, 0.3313], ["Ge", "16n", 0.2466, 0, 0.0846]], "relaxed_in": "r²SCAN", "starting_structure": "a calculated one from the Alexandria database"}, "values": {"unscreened_plasma_energy_of_free_electrons_eV": 2.65, "least_unscreened_plasma_energy_over_polarisations_eV": 1.43, "polarisation_of_plasmon_and_onset": "along a", "lowest_plasmon_eV": 11.28, "interband_onset_eV": null, "reflectance_percent": {"450 nm": 40, "550 nm": 36, "633 nm": 40, "650 nm": 40}, "permittivity_at_633_nm": {"ε1": 1.9, "ε2": 9.5}, "dip_in_reflectance": {"wavelength_nm": 570, "reflectance_percent": 35}, "interband_ε2": {"0.5 eV": 32, "0.75 eV": 26, "1 eV": 21, "1.25 eV": 19, "1.5 eV": 16, "2 eV": 8.9, "3 eV": 9.5, "5 eV": 6.8}, "colour_CIELAB": {"L*": 68, "a*": 1, "b*": -3, "C*": 3}, "sunlight_absorbed_by_an_opaque_piece_percent": 56, "daylight_through_a_10_nm_film_percent": 42, "width_of_hyperbolic_range_eV": 0.0, "absorption_of_a_small_sphere_in_water_um2_per_um3": {"400 to 700 nm": 15, "700 to 1350 nm": 6.7}, "mean_interband_ε2_from_800_to_2500_nm": 23}, "ground_state": {"method": "r²SCAN", "program": "dft", "energy_above_hull_meV_per_atom": 21, "magnetic_order": "none"}, "notes_on_the_results": {"notes": ["The free electrons' plasma energy is 2.65 eV (3.1 along a, 1.4 along b and 3.1 along c). The plasmon is given for light polarised along a, where the crystal conducts best. That polarisation's ε₁ first rises through zero at 0.61 eV, but with an ε₂ of 42 that is too damped to count as a plasmon. The lowest zero that is sharp, or has little loss, is the plasmon at 11.28 eV.", "Up to 8 eV, the mean ε₂ of the transitions between bands has a local peak of 12 at 3.3 eV. For light polarised along a, the ε₂ of the transitions between bands is already over 1 at 0.3 eV, the lowest energy that is looked at, so no onset is given. A clear window, in which it stays under 1 just above the plasmon, is looked for only where the plasmon lies under 5 eV.", "At 633 nm, by axis, ε is −1.0 + 13i along a, 7.5 + 3.0i along b and −0.65 + 12i along c. Depending on the polarisation, it reflects 48% along a, 24% along b and 47% along c, a contrast of 25 points by the unrounded values.", "Between 0.5 and 5 eV, a small sphere of it in water absorbs with its most prominent peak at 2.08 eV, where its cross-section for each volume is 14 μm² per μm³ and ε is −0.05 + 11i for the polarisation that absorbs most. By 5 eV that cross-section has risen further, to 58. The sphere's plasmon needs ε₁ near −3.5 and a small ε₂.", "From 3.26 eV to 7.14 eV, ε₁ is negative for one polarisation and positive for another, and that is the widest of several such stretches. But to count as hyperbolic it has to be larger in size than ε₂ in both, and no such range is 0.05 eV wide. Within that stretch it comes nearest at 3.68 eV, where ε is −4.1 + 9.6i along a, 4.9 + 9.4i along b and −2.4 + 9.0i along c."]}, "run_times": {"this_property": ["r²SCAN single point with independent-particle optics (12 atoms, 192 k-points, 48-point k-mesh for the optics, 201 bands, k·p interpolation between the k-points): 2.4 min on 4 vCPUs (AMD EPYC)."]}}